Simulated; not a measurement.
{"formula": "CuGeO3", "space_group": "Pmma", "property": "relaxed structure and formation energy", "method": {"name": "r²SCAN+rVV10", "program": "our DFT code", "known_error": "On layered crystals in our tests, it missed measured formation enthalpies by 0.08 eV per atom and volumes by 1.9% on average. Its competing phases and elements may have used one too. Put on one zero, their energies agreed within 0.13 meV per atom in nine of ten, but about one magnetic run in fifty ended in another state."}, "notes": ["A learned potential took the relaxation's first steps, and DFT finished it. No distortion of lower symmetry was looked for, except any that an order of spins or orbitals brings, so the crystal may be unstable against one.", "The hull is built from a list of measured and predicted phases of these elements, in the same method. Most of those were relaxed by a learned potential and then loosely by DFT, which in a few left the potential's cell as it was.", "In our tests the cohesive energies of 22 transition metals missed by 0.4 eV per atom on average, and a compound carries its elements' errors in proportion.", "A label such as O1 counts that element's sites, in the structure's order.", "The formation energy is relative to fcc Cu, diamond Ge and O₂ molecules.", "Its gap is called direct or indirect in the zone of the magnetic cell, which is twice as large as the crystal's primitive cell and folds its bands.", "Without a U, the gap in r²SCAN+rVV10 of a compound with moments on an open d shell can be several times too narrow.", "r²SCAN+rVV10 can choose the wrong magnetic order, or give one to a crystal that really has none."], "structure": {"cell": {"a": 8.23, "b": 2.947, "c": 4.819}, "sites": [["Cu", "2a", 0, 0, 0], ["Ge", "2f", 0.25, 0.5, 0.4337], ["O", "2e", 0.25, 0, 0.6403], ["O", "4j", 0.0776, 0.5, 0.2222]], "relaxed_in": "r²SCAN+rVV10", "before_relaxation": {"source": "a measured one from the Crystallography Open Database", "space_group": "Pmma", "cell": {"a": 8.47, "b": 2.941, "c": 4.81}, "sites": [["Cu", "2a", 0, 0, 0], ["Ge", "2f", 0.25, 0.5, 0.4257], ["O", "2e", 0.25, 0, 0.63], ["O", "4j", 0.0838, 0.5, 0.2187]]}}, "values": {"formation_energy_eV_per_atom": -1.402, "energy_above_hull_meV_per_atom": 61, "cohesive_energy_eV_per_atom": 4.75, "band_gap_eV": 1.65, "gap_is_direct": false, "least_direct_gap_eV": 1.96, "density_g_per_cm3": 5.23, "volume_Å3_per_atom": 11.69, "magnetic_order": "antiferromagnetic", "kind_of_order_is_decided_in_this_method": true, "net_moment_μB_per_formula_unit": 0.0, "dimensions_of_bonding": 3, "is_polar": false, "nearest_neighbours_Å": {"Ge–O": 1.75, "Cu–O": 1.93}, "neighbours": {"Cu": "6 O (4 at 1.93 and 2 at 2.69 Å) [CuO₄ square, angles 80 to 100°]", "Ge": "4 O (2 at 1.75 and 2 at 1.78 Å) [GeO₄ tetrahedron]", "O1": "2 Ge at 1.78 Å (112° apart) and 2 Cu at 2.69 Å", "O2": "1 Ge at 1.75 Å and 2 Cu at 1.93 Å"}, "shortest_distances_of_other_pairs_Å": {"Cu–Cu": 2.95, "Ge–Ge": 2.95, "Cu–Ge": 3.28}, "lowest_mixture_of_other_formulas": [{"formula": "GeO2", "space_group": "P4_2/mnm", "share_of_atoms": 0.6, "formation_energy_eV_per_atom": -1.903, "structure_is_from": "the Materials Project"}, {"formula": "CuO", "space_group": "C2/c", "share_of_atoms": 0.4, "formation_energy_eV_per_atom": -0.803, "structure_is_from": "the Materials Project"}], "energy_above_that_mixture_meV_per_atom": 61}, "measured": ["Measured at an unlisted temperature: a = 8.470 Å, b = 2.941 Å and c = 4.810 Å (Monatshefte für Chemie 98, 1352, 1967; COD 1539510). The relaxed volume is 2.5% smaller. In the measured cell, the relaxed fractional coordinates put every atom within 0.06 Å of its measured place.", "The measured optical gap is about 3.5 eV, at an unstated temperature, from the absorption edge, taken here to be of the form with space group Pmma (quoted by Otto, arXiv:1705.00526, 2017).", "Measurements find no magnetic order, by magnetic susceptibility, on a single crystal (with a spin-Peierls singlet ground state; Chen et al., Nature Communications, 2021).", "The measured pressure of the first change of structure is about 6 GPa, to a phase believed to be monoclinic, by Raman scattering, on a single crystal (van Loosdrecht et al., arXiv:cond-mat/9612167, 1996).", "The measured melting point is 1446 K (quoted by Denisov et al., 2013).", "The measured highest Raman-active phonon that isn't an LO mode is 880 cm⁻¹, at room temperature, by Raman spectroscopy, on a powder (Meibohm et al., arXiv:0903.3901, 2009).", "The measured elastic constant C₃₃ is 74 GPa, by ultrasound (quoted by Werner et al., arXiv:cond-mat/9810038, 1998). In this crystal's measurements the axes have been renamed where needed, so that they should be the calculated cell's. The papers may name them otherwise.", "Measured on Cu6Ge6O18 (dehydrated dioptase type, R-3): band gap 3.47 eV (powder, 300 K, UV-VIS reflectance).", "Measured: band gap 3.5 eV (orthorhombic chain germanate, optical absorption).", "Measured: density 5.1 g/cm³ (300 K).", "Measured: density 5.11 g/cm³.", "Measured: volume 11.98 Å³/atom (diffraction)."], "notes_on_the_results": {"notes": ["Through its 6 O, Cu shares edges with 2 Cu, and corners with 2 Cu (Cu–O–Cu 100°) and 8 Ge. Through its 4 O, Ge shares corners with 8 Cu and 2 Ge (Ge–O–Ge 112°).", "The strongest bonds, judged by their lengths, form layers, but the longer bonds between those, of which the shortest is Cu–O at 2.69 Å, add up to enough for the network to count as three-dimensional. They wouldn't if all were about 0.1 Å longer, so calling it three-dimensional says little about how firmly the layers hold.", "An estimate puts this formula's other structure higher. It rests on a stored DFT result in VASP's r²SCAN+rVV10, shifted by a fit to the scale of our DFT code's r²SCAN+rVV10. Only the shift depends on a structure that a learned potential relaxed."]}, "run_times": {"relaxation_and_ground_state": ["Our DFT code, r²SCAN+rVV10 single point, 16 runs: from 6 s (10 atoms, 96 k-points, light settings) to 22 s (20 atoms, 48 k-points, spin-polarised, light settings) on 4 vCPUs (AMD EPYC), summing to 3.2 min.", "Our DFT code, r²SCAN+rVV10 single point (40 atoms, 24 k-points, spin-polarised, light settings): 10 s on 16 vCPUs (AMD EPYC).", "Our DFT code, r²SCAN+rVV10 relaxation, 4 runs (spin-polarised): from 8 s (10 atoms, 324 k-points, 2 steps) to 15 s (20 atoms, 54 k-points, 9 steps) on 16 vCPUs (AMD EPYC), summing to 48 s.", "Our DFT code, r²SCAN+rVV10 single point with band energies, 3 runs (20 atoms, 180 k-points, spin-polarised): from 12 s (bands at 71 k-points) to 17 s (bands at 20 k-points) on 16 vCPUs (AMD EPYC), summing to 42 s.", "Together these used 40 vCPU-minutes."]}}